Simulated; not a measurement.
{"formula": "Ba2DySbO6", "space_group": "Fm-3m", "property": "point defect", "of": {"defect": "Mn on Sb's site"}, "method": {"name": "r²SCAN supercell at one k-point, searched from several starting structures in PBEsol, corrected for its size, and set against HSE06's band edges", "program": "VASP 6.6.1, with our DFT code for the band edges and the permittivity, and pydefect 0.10.1 for the correction", "known_error": "Twenty-nine levels of Ti to Cu, nearly all in tetrahedral semiconductors, were 0.2 eV from measured ones on average, but both in gaps of over 3.5 eV were 0.8 too high; formation energies were 0.5 eV off for Schottky and Frenkel pairs, nearly all in halides, and a like calculation of neutral oxygen vacancies was 0.8 eV off."}, "notes": ["Only the nearest neighbours are listed, so longer bonds may be left out.", "The remaining notes are on the crystal's structure and ground state.", "Dy is calculated as trivalent, with its 4f electrons held in the core, so their moment and levels are left out. Its PAW file is pslibrary's, regenerated with an added f projector that was set by agreement with VASP.", "The gap in r²SCAN is usually too narrow, but the 4f levels that are left out, above all Pr's and Tb's, can really lie inside a wide gap, and make the real one narrower still.", "The ground state's values with spin–orbit coupling are our DFT code's without it, plus the changes that VASP finds in r²SCAN, since our DFT code can't add it with our PAW files that hold 4f electrons in the core."], "caution": "Some of these results are doubtful; see the notes after them.", "values": {"stable_charges": null, "transition_levels": null, "formation_energy_with_fermi_level_at_valence_band_top_eV": null, "formation_energy_with_fermi_level_in_mid_gap_eV": null}, "structure": {"cell": {"a": 8.434}, "sites": [["Ba", "8c", 0.25, 0.25, 0.25], ["Dy", "4a", 0, 0, 0], ["Sb", "4b", 0.5, 0.5, 0.5], ["O", "24e", 0.2639, 0, 0]], "relaxed_in": "r²SCAN", "starting_structure": "a measured one from the Crystallography Open Database"}, "ground_state": {"method": "r²SCAN", "program": "our DFT code", "energy_above_hull_meV_per_atom": 0, "magnetic_order_without_4f_moments": "none"}, "notes_on_the_results": {"notes": ["Charges from +2 to −4 were calculated, in a supercell of 60 atoms whose images lie 10.3 Å apart. There, at one mean-value k-point, away from Γ, VASP relaxed 37 defect structures with PBEsol, and then, with r²SCAN, the best at each charge that the defect held. A relaxation stops, often at its first step in the second functional, once it is predicted to gain under 4 meV more in the first or 8 meV in the second, and that gain is counted. One that runs out of steps may have up to 50 meV left. The size correction (after Kumagai and Oba) uses a static permittivity of 22.", "The band edges are HSE06's, by our DFT code, 5.6 eV apart. Aligned by the mean electrostatic potential, HSE06's valence-band top lies 0.79 eV below r²SCAN's, and its conduction-band bottom 0.27 eV above r²SCAN's, whose gap is 4.58 eV with the supercell's settings. These values leave out spin–orbit coupling, which hardly changes the ground state's gap. The 4f electrons of Dy are held in the core, so any band edge, level or trapping that they would bring is left out. Unless it is said below, a deep level stays put while those edges move, so its depth changes by that edge's shift.", "The defect's levels aren't settled, since at a charge of −4 a run didn't finish or didn't settle.", "The study goes on without counting those runs of the defect, so none of the numbers below is settled. As the Fermi level rises through the gap, the defect's charge goes from +1 to 0, then −1, then −2, then −3. (+1/0) lies 0.78 eV above the valence-band top and 4.86 eV below the conduction-band bottom. (0/−1) lies 1.07 eV above the valence-band top and 4.57 eV below the conduction-band bottom. (−1/−2) lies 3.98 eV above the valence-band top and 1.65 eV below the conduction-band bottom. (−2/−3) lies 4.64 eV above the valence-band top and 1.00 eV below the conduction-band bottom.", "At a charge of +1, with three unpaired electrons and 60% of the atoms' spin on one Mn, it has 6 O at 1.90 Å, where Sb had 6 O at 1.99 Å. At a charge of 0, with four unpaired electrons and 73% of the atoms' spin on one Mn, it has 6 O at 1.93 Å, where Sb had 6 O at 1.99 Å. At a charge of −1, with three unpaired electrons and 98% of the atoms' spin on one Mn, it has 6 O at 1.95 Å, where Sb had 6 O at 1.99 Å. At a charge of −2, with four unpaired electrons and 94% of the atoms' spin on one Mn, it has 6 O at 1.98 to 2.15 Å, where Sb had 6 O at 1.99 Å. At a charge of −3, with five unpaired electrons and 93% of the atoms' spin on one Mn, it has 6 O at 2.15 Å, where Sb had 6 O at 1.99 Å.", "Formation energy, not settled: −0.57 eV with the Fermi level in mid-gap (0.40 eV at the valence-band top and −6.03 eV at the conduction-band bottom), under the conditions of growth that favour the defect most, with chemical potentials, counted from the elements at 0 K, of −5.50 eV for Mn and −5.85 eV for Sb, in equilibrium with solid BaDy₂O₄ from the Materials Project and solid Ba₃Mn₂O₈ from the Materials Project. Where the energy is below zero, the defect would form until it had moved the Fermi level.", "At a charge of −2 the defect can capture a hole from the valence-band top, which frees 3.98 eV. Its luminescence isn't settled, since its levels aren't, so these numbers are only for information. The atoms then move, by 2.5 amu^½ Å in mass-weighted distance, and give 1.15 eV to phonons, so the emission peaks at 2.84 eV. Of that relaxation, 0.40 eV is the correction for the cell's size, mostly for the ions' polarisation beyond it. The motion and its forces are only those within the cell. By the forces that set off that motion, the phonons' mean energy is 66 meV, and so the Huang–Rhys factor is 17. That makes the band 0.65 eV wide at half its height in the cold, and 0.70 eV at 300 K. The two states' parabolas cross 1.8 eV up, which is the classical barrier to capture without light. Any error in HSE06's gap passes into these energies.", "At a charge of −4 at least one starting structure didn't settle, or rearranged the whole cell, and is left out. Where Mn has a partly filled d or f shell, its levels are less sure, since r²SCAN misplaces such a shell. The spin isn't settled, since with one unpaired electron the charge of +1 lies only about 0.11 eV higher than with three; and with two unpaired electrons the charge of 0 lies only about 0.12 eV higher than with four."]}, "run_times": {"this_property": ["Our DFT code, r²SCAN single point (10 atoms, 4×4×4 k-mesh): 7 s on 4 vCPUs (Intel Xeon Platinum 8488C).", "Our DFT code, HSE06 single point with band energies (10 atoms, 4×4×4 k-mesh, bands at 1 k-point): 17 s on 16 vCPUs (Intel Xeon).", "Our DFT code, r²SCAN single point with band energies (10 atoms, 5×5×5 k-mesh, bands at 4 k-points): 6 s on 4 vCPUs (Intel Xeon).", "Our DFT code, r²SCAN DFPT Γ-point phonons, permittivity and Born charges with their ground state (10 atoms, 4×4×4 k-mesh, 4×4×4 k-mesh for the field's response in a reduced basis, 8×8×8 k-mesh for the sum of the electric susceptibility): 5.1 min on 4 vCPUs (Intel Xeon 6975P-C).", "pydefect, finite-size charge corrections, 40 runs: 2 to 3 s each on 4 vCPUs, summing to 1.7 min.", "Its runs, timed or not, include those on the perfect crystal, and any on an element, but not those behind its hull of competing phases."]}}